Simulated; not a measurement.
{"formula": "HfTiPd4Zn2", "space_group": "P4/mmm", "property": "electric field gradients and quadrupole couplings", "method": {"name": "r²SCAN", "program": "our DFT code", "known_error": "In our tests on 74 crystals, 83 quadrupole couplings of various elements lay typically 10% from the measured ones, and within 25% four times in five, though small ones can be far off."}, "notes": ["The gradients are for atoms at rest. Vzz is the tensor's principal value of largest size. A coupling is the size of eQVzz/h, for the isotope's tabulated quadrupole moment Q (Stone, IAEA, INDC(NDS)-0833, 2021). A site's number counts its element's sites in the structure's order.", "Spin–orbit coupling is left out, which can move the gradients at and beside Hf. In our tests it moved some heavy elements' by next to nothing, and Bi's in Bi₂Se₃ by over half.", "The gradient at Pd is what is left of large parts that cancel. In our repeats of gradients over 0.3 × 10²¹ V/m² that passed our other checks, our DFT code's and VASP's sizes differed by over a quarter at 3 of 36 sites of Pd and 12 of 55 of Pt."], "caution": "Some of these results are doubtful; see the notes after them.", "values": {"sites": {"Hf": {"Vzz_1e21_V_per_m2": 0.12, "asymmetry": 0.0, "isotope": "177Hf", "quadrupole_coupling_size_MHz": 9.61, "highest_NQR_line_MHz": 2.06}, "Ti": {"Vzz_1e21_V_per_m2": 0.29, "asymmetry": 0.0, "isotope": "49Ti", "quadrupole_coupling_size_MHz": 1.76, "highest_NQR_line_MHz": 0.376}, "Pd": {"Vzz_1e21_V_per_m2": 0.81, "asymmetry": 0.72, "isotope": "105Pd", "quadrupole_coupling_size_MHz": 12.9, "highest_NQR_line_MHz": 3.58}, "Zn1": {"Vzz_1e21_V_per_m2": 0.38, "asymmetry": 0.0, "Vzz_axis": "along c", "isotope": "67Zn", "quadrupole_coupling_size_MHz": 1.13, "highest_NQR_line_MHz": 0.34}, "Zn2": {"Vzz_1e21_V_per_m2": -0.47, "asymmetry": 0.0, "Vzz_axis": "along c", "isotope": "67Zn", "quadrupole_coupling_size_MHz": 1.38, "highest_NQR_line_MHz": 0.415}}}, "structure": {"cell": {"a": 4.405, "c": 6.333}, "sites": [["Hf", "1a", 0, 0, 0], ["Ti", "1d", 0.5, 0.5, 0.5], ["Pd", "4i", 0, 0.5, 0.2592], ["Zn", "1b", 0, 0, 0.5], ["Zn", "1c", 0.5, 0.5, 0]], "relaxed_in": "r²SCAN", "starting_structure": "a calculated one from the Open Quantum Materials Database"}, "ground_state": {"method": "r²SCAN", "program": "our DFT code", "energy_above_hull_meV_per_atom": 29, "magnetic_order": "none"}, "notes_on_the_results": {"notes": ["At Zn1, a coarser mesh of k-points changes the gradient by 6%.", "At Hf, Ti and Pd, a coarser mesh of k-points may change the gradient by up to a quarter, or by 0.04 × 10²¹ V/m² where it is small.", "The remaining notes are on the crystal's structure and ground state.", "Started from a learned potential's guess instead, DFT relaxes the crystal into another form, with space group P4/mmm and 15.15 Å³ per atom, which is 25 meV per atom lower, and which the energy above the hull doesn't count."]}, "run_times": {"this_property": ["Our DFT code, r²SCAN single point with electric field gradients (8 atoms, 3,042 k-points): 23 s on 16 vCPUs (AMD EPYC).", "Our DFT code, r²SCAN single point with electric field gradients (8 atoms, 1,400 k-points): 33 s on 4 vCPUs (AMD EPYC).", "Together these used 8.3 vCPU-minutes."]}}